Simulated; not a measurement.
{"formula": "Li2Sc2ZrS6", "space_group": "C2/m", "property": "relaxed structure and formation energy", "method": {"name": "r²SCAN", "program": "dft", "known_error": "On compounds other than oxides and halides in our tests, it missed measured formation enthalpies by 0.06 eV per atom and volumes by 1.6% on average. Its competing phases and elements may have used any of our builds. Put on one zero, their energies agreed within 0.13 meV per atom in nine of ten, but about one magnetic run in fifty ended in another state."}, "notes": ["A learned potential took the relaxation's first steps, and DFT finished it. No distortion of lower symmetry was looked for, except any that an order of spins or orbitals brings, so the crystal may be unstable against one.", "The hull is built from a list of measured and predicted phases of these elements, in the same method. Most of those were relaxed by a learned potential and then loosely by DFT, which in a few left the potential's cell as it was.", "In our tests the cohesive energies of 22 transition metals missed by 0.4 eV per atom on average, and a compound carries its elements' errors in proportion.", "A label such as S1 counts that element's sites, in the structure's order.", "The formation energy is relative to bcc Li, hcp Sc (ferromagnetic in r²SCAN, unlike the real metal; the moments lower that metal by about 40 meV per Sc atom), ω-Zr (lower in r²SCAN than its usual form) and orthorhombic S₈.", "Our list of phases has no other structure of this formula, so none was compared.", "The gap in r²SCAN is typically 20 to 30% too narrow, by our tests."], "values": {"formation_energy_eV_per_atom": -1.956, "energy_above_hull_meV_per_atom": 9, "cohesive_energy_eV_per_atom": 5.1, "band_gap_eV": 1.65, "gap_is_direct": false, "least_direct_gap_eV": 2.15, "density_g_per_cm3": 2.96, "volume_Å3_per_atom": 19.73, "magnetic_order": "none", "dimensions_of_bonding": 3, "is_polar": false, "nearest_neighbours_Å": {"Zr–S": 2.56, "Sc–S": 2.57, "Li–S": 2.66}, "neighbours": {"Li": "6 S (4 at 2.66 and 2 at 2.68 Å) [LiS₆ octahedron, angles 87 to 94°]", "Sc": "6 S (2 at 2.57, 2 at 2.58 and 2 at 2.60 Å) [ScS₆ octahedron]", "Zr": "6 S (2 at 2.56 and 4 at 2.57 Å) [ZrS₆ octahedron]", "S1": "1 Zr at 2.56 Å, 2 Sc at 2.58 Å and 2 Li at 2.66 Å", "S2": "2 Sc at 2.57 and 2.60 Å, 1 Zr at 2.57 Å and 2 Li at 2.66 and 2.68 Å"}, "shortest_distances_of_other_pairs_Å": {"Sc–Sc": 3.67, "Li–Li": 3.69, "Sc–Zr": 3.69, "Li–Sc": 3.73, "Li–Zr": 3.73}, "lowest_mixture_of_other_formulas": [{"formula": "LiScZrS4", "space_group": "Imma", "share_of_atoms": 0.636, "formation_energy_eV_per_atom": -1.931, "structure_is_from": "Alexandria"}, {"formula": "LiScS2", "space_group": "R-3m", "share_of_atoms": 0.364, "formation_energy_eV_per_atom": -2.023, "structure_is_from": "the Materials Project"}], "energy_above_that_mixture_meV_per_atom": 9}, "structure": {"cell": {"a": 6.408, "b": 11.059, "c": 6.483, "beta": 109.14}, "sites": [["Li", "4g", 0, 0.167, 0], ["Sc", "4h", 0, 0.334, 0.5], ["Zr", "2c", 0, 0, 0.5], ["S", "4i", 0.2502, 0, 0.2634], ["S", "8j", 0.2421, 0.1673, 0.7363]], "relaxed_in": "r²SCAN", "before_relaxation": {"source": "a calculated one from the Alexandria database", "space_group": "C2/m", "cell": {"a": 6.413, "b": 11.063, "c": 6.511, "beta": 109.09}, "sites": [["Li", "4g", 0, 0.167, 0], ["Sc", "4h", 0, 0.3339, 0.5], ["Zr", "2c", 0, 0, 0.5], ["S", "4i", 0.2505, 0, 0.2623], ["S", "8j", 0.243, 0.1675, 0.7373]]}}, "notes_on_the_results": {"notes": ["Through its 6 S, Li shares edges with 3 Li, 4 Sc and 2 Zr, and corners with 4 Sc and 2 Zr. Through its 6 S, Sc shares edges with 4 Li, 3 Sc and 3 Zr, and corners with 4 Li. Through its 6 S, Zr shares edges with 4 Li and 6 Sc, and corners with 4 Li.", "No moments survive from a start with parallel spins.", "The band gap is indirect, from Γ to the zone-boundary point k = (0.5, 0.5, −0.5). The least direct gap lies at a point near k = (0, 0.78, 0). Here k is in the reciprocal axes of the conventional cell."]}, "run_times": {"relaxation_and_ground_state": ["The learned potential PET-MAD, first guess at the structure, which DFT may not use (11 atoms): 7 s on 4 vCPUs (AMD EPYC).", "r²SCAN single point, 2 runs (11 atoms): 13 s (36 k-points, spin-polarised) and 13 s (192 k-points) on 4 vCPUs (Intel Xeon).", "r²SCAN relaxation (11 atoms, 36 k-points, 5 steps): 12 s on 4 vCPUs (Intel Xeon).", "r²SCAN single point with band energies (11 atoms, 36 k-points, bands at 107 k-points): 5 s on 16 vCPUs (Intel Xeon).", "r²SCAN single point with band energies (11 atoms, 36 k-points, bands at 51 k-points): 12 s on 4 vCPUs (Intel Xeon).", "Together these used 5.1 vCPU-minutes."]}}